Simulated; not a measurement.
{"formula": "Eu(OH)Cl", "space_group": "P6_3mc", "property": "magnetic ground state among collinear orders", "method": {"name": "r²SCAN", "program": "dft", "known_error": "On compounds whose moments are Eu's in our tests, it told rightly whether a magnet has a net moment or is an antiferromagnet in 40 of 65, gave a net moment to 25 of the 51 antiferromagnets, and gave moments to all 6 that have no magnetic order. Its competing phases and elements may have used any of our builds. Put on one zero, their energies agreed within 0.13 meV per atom in nine of ten, but about one magnetic run in fifty ended in another state."}, "notes": ["The moments are spins alone, and a site's is that within a sphere whose radius is about 0.4 of its atom's shortest bond.", "r²SCAN can make the volume of a compound of divalent Eu 5% too small.", "r²SCAN puts europium's filled 4f states too high, so the real gap may be much wider than r²SCAN's."], "caution": "Some of these results are doubtful; see the notes after them.", "values": {"magnetic_order": "ferromagnetic", "kind_of_order_is_decided_in_this_method": true, "net_moment_μB_per_formula_unit": 7.0, "magnetisation_T": 1.13, "site_moments_μB": {"Eu": 6.73}, "list_of_orders": [{"order": "parallel spins", "energy_meV_per_magnetic_atom": 0}, {"order": "spins opposed in none of the Eu–Eu pairs at 4.10 Å, half at 5.47 Å and half at 6.84 Å", "energy_meV_per_magnetic_atom": 1.6}, {"order": "spins opposed in none of the Eu–Eu pairs at 4.10 Å, all at 5.47 Å and all at 6.84 Å", "energy_meV_per_magnetic_atom": 3.1}, {"order": "spins opposed in 2/3 of the Eu–Eu pairs at 4.10 Å, 1/3 at 5.47 Å and 2/3 at 6.84 Å", "energy_meV_per_magnetic_atom": 6.5}]}, "structure": {"cell": {"a": 4.104, "c": 9.864}, "sites": [["Eu", "2b", "1/3", "2/3", 0], ["O", "2a", 0, 0, 0.0665], ["H", "2a", 0, 0, 0.1645], ["Cl", "2b", "1/3", "2/3", 0.3098]], "relaxed_in": "r²SCAN", "starting_structure": "a calculated one, made by putting other elements into a structure from the Materials Project or the Crystallography Open Database and relaxing it with the learned potential PET-OMat"}, "ground_state": {"method": "r²SCAN", "program": "dft", "energy_above_hull_meV_per_atom": 0}, "notes_on_the_results": {"notes": ["By their coarse meshes of k-points, the list's energies can be several meV off.", "Learned potentials relaxed some other structures of this formula and put them higher, and DFT didn't calculate them, so one may still be lower.", "Going by its formulas, the lowest mixture of competing phases holds more trivalent Eu than the crystal does. r²SCAN binds that ion too weakly, and so puts the crystal too low against that mixture.", "This is the lowest state found from eight collinear starts. The list's distances and energies, per Eu, are from rougher runs with fewer k-points, on the structure relaxed from parallel spins. With the full k-points, and relaxed only where that promised a gain, the best other state lies 1.6 meV per Eu higher. The list leaves out further states, from +6.5 up."]}}